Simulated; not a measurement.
{"material": "amorphous Si₀.₆Mg₀.₄O₁.₆ on 4H-SiC", "family": "amorphous insulators on GaN and silicon carbide", "design": {"channel": "4H-SiC", "host": "Si", "guest": "Mg", "share": 0.4, "nitrogen": 0}, "what": "one periodic stack of amorphous Si₀.₆Mg₀.₄O₁.₆ and 4H-SiC(0001), with two interfaces", "formula": "Mg17C120H24O81Si146", "method": "Quenched from the melt with the learned potential PET-MAD, and partly relaxed in r²SCAN with the channel's inner planes held. The barriers use this stack's line-up, HSE06 edges for the channel, and dielectric-dependent PBE0 edges for the vibrating glass. The channel is two mirrored halves, whose backs are capped with hydrogen and face each other across a gap.", "check_against_measurements": {"summary": "Barriers for holes were compared with 18 photoemission values from three groups, mostly of simple oxides on GaN. A change of insulator within one group's values was 0.63 eV off, against 1.03 eV for predicting no change, but among the metal oxides alone it was hardly better than predicting no change. Barriers for electrons failed the same check (1.6 eV off, no better than no change), and oxynitrides, the interface's own dipole and the other properties are unchecked.", "properties": {"barrier for holes": {"bar": "missed, with an error in a change of 0.63 eV, where 0.5 was allowed and predicting no change gives 1.03", "least_change_taken_as_resolved": "0.65 eV"}}, "failed": {"barrier for electrons": "an error in a change of 1.63 eV, against a bar of 0.50 and 1.60 for predicting no change"}}, "known_limit": "Against 12 measured cases on GaN and SiC, ten of this method's conduction edges were within about 0.8 eV, as often high as low. MgO's was about 3 eV too low, and that of an oxide of Al and Ti 1.5 eV too high. So a change in the barrier for electrons between insulators was no better than predicting none.", "caveats": ["By our own rule, a cell is partly crystallised if its cations' strongest Bragg peak is over half a perfect crystal's. Glassy ones have 0.15 to 0.4 of it, and some lie between.", "The hybrid's gaps of these glasses can miss those of real films by about 2 eV either way. Silica's is 9.9 eV against a measured 8.9 (Afanas'ev and Stesmans, 2000), and MgO's barriers on GaN are 2.3 eV for holes and 0.1 for electrons, against a measured 1.2 and 2.8 (Supardan and colleagues, 2019)."], "against_photoemission": "This very pair wasn't compared. In the check's SiO₂ on 4H-SiC, the insulator's conduction edge over the channel's valence edge is 0.13 eV above one group's measured value, and the barrier for holes is 0.88 eV above one group's measured value. This design may miss by another amount.", "quench_ps": 13.8, "partly_crystallised": false, "strongest_bragg_peak_of_the_cations": 0.232, "barriers_ev": {"electrons": 1.731, "holes": 3.135}, "r2scan_gap_at_one_k_point_ev": 2.286, "largest_force_left_ev_angstrom": 0.048, "structure_from_learned_potential": {"lattice_angstrom": [[9.228, 5.328, 0.0], [-9.228, 5.328, 0.0], [0.0, 0.0, 47.09]], "sites_fractional": [["Si", 0.0, 0.4981, 0.5817], ["Si", 0.1711, 0.8361, 0.5833], ["Si", 0.0061, 0.0025, 0.5835], ["Si", 0.166, 0.3385, 0.5811], ["Si", 0.3315, 0.6702, 0.5843], ["Si", 0.3338, 0.1686, 0.5804], ["Si", 0.497, 0.5049, 0.5791], ["Si", 0.6666, 0.8385, 0.5749], ["Si", 0.5051, 0.0082, 0.5834], ["Si", 0.6599, 0.3386, 0.584], ["Si", 0.8388, 0.6772, 0.5838], ["Si", 0.8427, 0.1749, 0.5846], ["C", 0.1649, 0.6672, 0.569], ["C", 0.3361, 0.0034, 0.5684], ["C", 0.168, 0.1701, 0.5687], ["C", 0.3327, 0.5055, 0.5679], ["C", 0.5001, 0.8379, 0.5689], ["C", 0.4994, 0.3369, 0.5676], ["C", 0.6695, 0.6715, 0.5689], ["C", 0.8364, 0.0047, 0.57], ["C", 0.6734, 0.1764, 0.5709], ["C", 0.8311, 0.5042, 0.5711], ["C", 0.0032, 0.8363, 0.5691], ["C", 0.9995, 0.3346, 0.5673], ["Si", 0.1662, 0.6664, 0.5291], ["Si", 0.3335, 0.0004, 0.5287], ["Si", 0.1669, 0.1669, 0.5286], ["Si", 0.3322, 0.5007, 0.5283], ["Si", 0.499, 0.8339, 0.5282], ["Si", 0.4998, 0.333, 0.528], ["Si", 0.6676, 0.6672, 0.5278], ["Si", 0.8345, 0.0019, 0.5284], ["Si", 0.6684, 0.1695, 0.5297], ["Si", 0.833, 0.5006, 0.5294], ["Si", 0.001, 0.8335, 0.5291], ["Si", 0.9995, 0.3336, 0.5282], ["C", 0.1667, 0.5, 0.5152], ["C", 0.3333, 0.8333, 0.5152], ["C", 0.1667, 1.0, 0.5152], ["C", 0.3333, 0.3333, 0.5152], ["C", 0.5, 0.6667, 0.5152], ["C", 0.5, 0.1667, 0.5152], ["C", 0.6667, 0.5, 0.5152], ["C", 0.8333, 0.8333, 0.5152], ["C", 0.6667, 1.0, 0.5152], ["C", 0.8333, 0.3333, 0.5152], ["C", 0.0, 0.6667, 0.5152], ["C", 0.0, 0.1667, 0.5152], ["Si", 0.1667, 0.5, 0.475], ["Si", 0.3333, 0.8333, 0.475], ["Si", 0.1667, 1.0, 0.475], ["Si", 0.3333, 0.3333, 0.475], ["Si", 0.5, 0.6667, 0.475], ["Si", 0.5, 0.1667, 0.475], ["Si", 0.6667, 0.5, 0.475], ["Si", 0.8333, 0.8333, 0.475], ["Si", 0.6667, 1.0, 0.475], ["Si", 0.8333, 0.3333, 0.475], ["Si", 0.0, 0.6667, 0.475], ["Si", 0.0, 0.1667, 0.475], ["C", 0.1667, 0.6667, 0.4616], ["C", 0.3333, 0.0, 0.4616], ["C", 0.1667, 0.1667, 0.4616], ["C", 0.3333, 0.5, 0.4616], ["C", 0.5, 0.8333, 0.4616], ["C", 0.5, 0.3333, 0.4616], ["C", 0.6667, 0.6667, 0.4616], ["C", 0.8333, 0.0, 0.4616], ["C", 0.6667, 0.1667, 0.4616], ["C", 0.8333, 0.5, 0.4616], ["C", 0.0, 0.8333, 0.4616], ["C", 0.0, 0.3333, 0.4616], ["Si", 0.1667, 0.6667, 0.4215], ["Si", 0.3333, 0.0, 0.4215], ["Si", 0.1667, 0.1667, 0.4215], ["Si", 0.3333, 0.5, 0.4215], ["Si", 0.5, 0.8333, 0.4215], ["Si", 0.5, 0.3333, 0.4215], ["Si", 0.6667, 0.6667, 0.4215], ["Si", 0.8333, 0.0, 0.4215], ["Si", 0.6667, 0.1667, 0.4215], ["Si", 0.8333, 0.5, 0.4215], ["Si", 0.0, 0.8333, 0.4215], ["Si", 0.0, 0.3333, 0.4215], ["C", 1.0, 0.5, 0.4083], ["C", 0.1667, 0.8333, 0.4083], ["C", 0.0, 0.0, 0.4083], ["C", 0.1667, 0.3333, 0.4083], ["C", 0.3333, 0.6667, 0.4083], ["C", 0.3333, 0.1667, 0.4083], ["C", 0.5, 0.5, 0.4083], ["C", 0.6667, 0.8333, 0.4083], ["C", 0.5, 1.0, 0.4083], ["C", 0.6667, 0.3333, 0.4083], ["C", 0.8333, 0.6667, 0.4083], ["C", 0.8333, 0.1667, 0.4083], ["Si", 1.0, 0.5, 0.3681], ["Si", 0.1667, 0.8333, 0.3681], ["Si", 0.0, 0.0, 0.3681], ["Si", 0.1667, 0.3333, 0.3681], ["Si", 0.3333, 0.6667, 0.3681], ["Si", 0.3333, 0.1667, 0.3681], ["Si", 0.5, 0.5, 0.3681], ["Si", 0.6667, 0.8333, 0.3681], ["Si", 0.5, 1.0, 0.3681], ["Si", 0.6667, 0.3333, 0.3681], ["Si", 0.8333, 0.6667, 0.3681], ["Si", 0.8333, 0.1667, 0.3681], ["C", 0.1667, 0.6667, 0.3547], ["C", 0.3333, 0.0, 0.3547], ["C", 0.1667, 0.1667, 0.3547], ["C", 0.3333, 0.5, 0.3547], ["C", 0.5, 0.8333, 0.3547], ["C", 0.5, 0.3333, 0.3547], ["C", 0.6667, 0.6667, 0.3547], ["C", 0.8333, 0.0, 0.3547], ["C", 0.6667, 0.1667, 0.3547], ["C", 0.8333, 0.5, 0.3547], ["C", 0.0, 0.8333, 0.3547], ["C", 0.0, 0.3333, 0.3547], ["H", 0.1667, 0.6667, 0.332], ["H", 0.3333, 0.0, 0.332], ["H", 0.1667, 0.1667, 0.332], ["H", 0.3333, 0.5, 0.332], ["H", 0.5, 0.8333, 0.332], ["H", 0.5, 0.3333, 0.332], ["H", 0.6667, 0.6667, 0.332], ["H", 0.8333, 0.0, 0.332], ["H", 0.6667, 0.1667, 0.332], ["H", 0.8333, 0.5, 0.332], ["H", 0.0, 0.8333, 0.332], ["H", 0.0, 0.3333, 0.332], ["Si", 0.9989, 0.5007, 0.0015], ["Si", 0.1612, 0.8294, 0.9999], ["Si", 0.0074, 0.0054, 0.9978], ["Si", 0.1683, 0.3353, 0.9978], ["Si", 0.3314, 0.67, 0.0001], ["Si", 0.3347, 0.1695, 0.0009], ["Si", 0.5024, 0.5029, 0.0034], ["Si", 0.6684, 0.8365, 0.9977], ["Si", 0.502, 0.0004, 0.9964], ["Si", 0.6665, 0.3339, 0.0026], ["Si", 0.832, 0.6683, 0.0023], ["Si", 0.8346, 0.172, 0.9997], ["C", 0.1649, 0.6672, 0.0143], ["C", 0.3323, 0.9986, 0.0109], ["C", 0.169, 0.1702, 0.0129], ["C", 0.3334, 0.5021, 0.0127], ["C", 0.501, 0.8361, 0.0122], ["C", 0.5003, 0.334, 0.0152], ["C", 0.6675, 0.6706, 0.0141], ["C", 0.8373, 0.0035, 0.0113], ["C", 0.6645, 0.1659, 0.0132], ["C", 0.8323, 0.5003, 0.0146], ["C", 0.9998, 0.8368, 0.0135], ["C", 0.0033, 0.3363, 0.0131], ["Si", 0.1665, 0.6669, 0.0539], ["Si", 0.3333, 0.9993, 0.0526], ["Si", 0.1665, 0.1672, 0.0532], ["Si", 0.3326, 0.5002, 0.0534], ["Si", 0.5006, 0.8345, 0.0526], ["Si", 0.4998, 0.333, 0.0546], ["Si", 0.667, 0.6681, 0.054], ["Si", 0.8343, 0.0005, 0.0524], ["Si", 0.6658, 0.1657, 0.0533], ["Si", 0.8332, 0.4997, 0.0543], ["Si", 0.0002, 0.8347, 0.0535], ["Si", 0.0009, 0.3337, 0.0533], ["C", 0.1667, 0.5, 0.0667], ["C", 0.3333, 0.8333, 0.0667], ["C", 0.1667, 1.0, 0.0667], ["C", 0.3333, 0.3333, 0.0667], ["C", 0.5, 0.6667, 0.0667], ["C", 0.5, 0.1667, 0.0667], ["C", 0.6667, 0.5, 0.0667], ["C", 0.8333, 0.8333, 0.0667], ["C", 0.6667, 1.0, 0.0667], ["C", 0.8333, 0.3333, 0.0667], ["C", 0.0, 0.6667, 0.0667], ["C", 0.0, 0.1667, 0.0667], ["Si", 0.1667, 0.5, 0.1069], ["Si", 0.3333, 0.8333, 0.1069], ["Si", 0.1667, 1.0, 0.1069], ["Si", 0.3333, 0.3333, 0.1069], ["Si", 0.5, 0.6667, 0.1069], ["Si", 0.5, 0.1667, 0.1069], ["Si", 0.6667, 0.5, 0.1069], ["Si", 0.8333, 0.8333, 0.1069], ["Si", 0.6667, 1.0, 0.1069], ["Si", 0.8333, 0.3333, 0.1069], ["Si", 0.0, 0.6667, 0.1069], ["Si", 0.0, 0.1667, 0.1069], ["C", 0.1667, 0.6667, 0.1203], ["C", 0.3333, 0.0, 0.1203], ["C", 0.1667, 0.1667, 0.1203], ["C", 0.3333, 0.5, 0.1203], ["C", 0.5, 0.8333, 0.1203], ["C", 0.5, 0.3333, 0.1203], ["C", 0.6667, 0.6667, 0.1203], ["C", 0.8333, 0.0, 0.1203], ["C", 0.6667, 0.1667, 0.1203], ["C", 0.8333, 0.5, 0.1203], ["C", 0.0, 0.8333, 0.1203], ["C", 0.0, 0.3333, 0.1203], ["Si", 0.1667, 0.6667, 0.1604], ["Si", 0.3333, 0.0, 0.1604], ["Si", 0.1667, 0.1667, 0.1604], ["Si", 0.3333, 0.5, 0.1604], ["Si", 0.5, 0.8333, 0.1604], ["Si", 0.5, 0.3333, 0.1604], ["Si", 0.6667, 0.6667, 0.1604], ["Si", 0.8333, 0.0, 0.1604], ["Si", 0.6667, 0.1667, 0.1604], ["Si", 0.8333, 0.5, 0.1604], ["Si", 0.0, 0.8333, 0.1604], ["Si", 0.0, 0.3333, 0.1604], ["C", 1.0, 0.5, 0.1737], ["C", 0.1667, 0.8333, 0.1737], ["C", 0.0, 0.0, 0.1737], ["C", 0.1667, 0.3333, 0.1737], ["C", 0.3333, 0.6667, 0.1737], ["C", 0.3333, 0.1667, 0.1737], ["C", 0.5, 0.5, 0.1737], ["C", 0.6667, 0.8333, 0.1737], ["C", 0.5, 1.0, 0.1737], ["C", 0.6667, 0.3333, 0.1737], ["C", 0.8333, 0.6667, 0.1737], ["C", 0.8333, 0.1667, 0.1737], ["Si", 1.0, 0.5, 0.2139], ["Si", 0.1667, 0.8333, 0.2139], ["Si", 0.0, 0.0, 0.2139], ["Si", 0.1667, 0.3333, 0.2139], ["Si", 0.3333, 0.6667, 0.2139], ["Si", 0.3333, 0.1667, 0.2139], ["Si", 0.5, 0.5, 0.2139], ["Si", 0.6667, 0.8333, 0.2139], ["Si", 0.5, 1.0, 0.2139], ["Si", 0.6667, 0.3333, 0.2139], ["Si", 0.8333, 0.6667, 0.2139], ["Si", 0.8333, 0.1667, 0.2139], ["C", 0.1667, 0.6667, 0.2273], ["C", 0.3333, 0.0, 0.2273], ["C", 0.1667, 0.1667, 0.2273], ["C", 0.3333, 0.5, 0.2273], ["C", 0.5, 0.8333, 0.2273], ["C", 0.5, 0.3333, 0.2273], ["C", 0.6667, 0.6667, 0.2273], ["C", 0.8333, 0.0, 0.2273], ["C", 0.6667, 0.1667, 0.2273], ["C", 0.8333, 0.5, 0.2273], ["C", 0.0, 0.8333, 0.2273], ["C", 0.0, 0.3333, 0.2273], ["H", 0.1667, 0.6667, 0.25], ["H", 0.3333, 0.0, 0.25], ["H", 0.1667, 0.1667, 0.25], ["H", 0.3333, 0.5, 0.25], ["H", 0.5, 0.8333, 0.25], ["H", 0.5, 0.3333, 0.25], ["H", 0.6667, 0.6667, 0.25], ["H", 0.8333, 0.0, 0.25], ["H", 0.6667, 0.1667, 0.25], ["H", 0.8333, 0.5, 0.25], ["H", 0.0, 0.8333, 0.25], ["H", 0.0, 0.3333, 0.25], ["Si", 0.8796, 0.7208, 0.653], ["O", 0.1613, 0.4898, 0.6552], ["O", 0.948, 0.6434, 0.9206], ["O", 0.4897, 0.9751, 0.7237], ["Si", 0.4537, 0.0101, 0.6917], ["O", 0.9213, 0.5913, 0.824], ["O", 0.8178, 0.9973, 0.8654], ["O", 0.8335, 0.1966, 0.9662], ["O", 0.1537, 0.4885, 0.9217], ["O", 0.206, 0.1833, 0.9136], ["Si", 0.5051, 0.3412, 0.9549], ["Mg", 0.9621, 0.0458, 0.6514], ["O", 0.9112, 0.7107, 0.8711], ["O", 0.2516, 0.3881, 0.8803], ["Si", 0.2973, 0.6398, 0.9324], ["O", 0.3092, 0.2864, 0.7821], ["Mg", 0.9514, 0.0214, 0.8367], ["O", 0.8804, 0.1855, 0.619], ["Si", 0.2391, 0.397, 0.6661], ["O", 0.5149, 0.0111, 0.9619], ["O", 0.8167, 0.1746, 0.7099], ["O", 0.9879, 0.3907, 0.8135], ["O", 0.8306, 0.2977, 0.9141], ["Mg", 0.6936, 0.0309, 0.7358], ["O", 0.3072, 0.0803, 0.7483], ["Mg", 0.2834, 0.395, 0.9248], ["O", 0.8296, 0.6486, 0.7198], ["O", 0.011, 0.9988, 0.6169], ["O", 0.0943, 0.9889, 0.7105], ["O", 0.6477, 0.3346, 0.9662], ["Si", 0.3964, 0.4369, 0.7176], ["O", 0.7331, 0.5667, 0.6659], ["Mg", 0.433, 0.0066, 0.7628], ["O", 0.741, 0.6261, 0.7772], ["Si", 0.5295, 0.2872, 0.8964], ["Si", 0.7176, 0.5178, 0.6996], ["O", 0.166, 0.3333, 0.9635], ["O", 0.9982, 0.6723, 0.6572], ["O", 0.52, 0.1558, 0.9145], ["Si", 0.0183, 0.5215, 0.8354], ["O", 0.7264, 0.6836, 0.8306], ["O", 0.6285, 0.3569, 0.6207], ["O", 0.0731, 0.0471, 0.7776], ["Mg", 0.6804, 0.19, 0.9429], ["O", 0.2178, 0.4804, 0.7832], ["O", 0.1511, 0.3448, 0.6148], ["Si", 0.2546, 0.1055, 0.7158], ["O", 0.4247, 0.6036, 0.9254], ["O", 0.6129, 0.0216, 0.7762], ["O", 0.8767, 0.329, 0.6606], ["Si", 0.0166, 0.342, 0.6372], ["O", 0.9858, 0.5131, 0.9663], ["Mg", 0.2035, 0.6987, 0.6463], ["O", 0.9371, 0.1009, 0.9229], ["O", 0.622, 0.7907, 0.7919], ["Si", 0.9065, 0.7513, 0.9034], ["O", 0.0443, 0.015, 0.9635], ["Si", 0.8878, 0.7119, 0.8372], ["Si", 0.804, 0.3315, 0.8824], ["Mg", 0.8968, 0.8601, 0.7145], ["O", 0.9832, 0.4668, 0.6164], ["O", 0.7582, 0.7469, 0.9115], ["O", 0.3544, 0.1868, 0.6163], ["O", 0.6037, 0.9598, 0.8319], ["Si", 0.0414, 0.4082, 0.7801], ["O", 0.3749, 0.1102, 0.6946], ["Si", 0.2428, 0.2354, 0.8783], ["O", 0.5522, 0.4631, 0.7082], ["O", 0.3098, 0.0447, 0.7996], ["O", 0.3996, 0.241, 0.8738], ["O", 0.5161, 0.4894, 0.9682], ["Mg", 0.9879, 0.3084, 0.9385], ["O", 0.3681, 0.3551, 0.6562], ["Mg", 0.8668, 0.5813, 0.7576], ["O", 0.6054, 0.1251, 0.6756], ["Si", 0.9406, 0.0769, 0.7703], ["O", 0.1809, 0.6313, 0.8441], ["O", 0.3102, 0.6732, 0.9663], ["O", 0.1867, 0.8446, 0.6172], ["Si", 0.6644, 0.9517, 0.8008], ["O", 0.3603, 0.1998, 0.9659], ["O", 0.0777, 0.2455, 0.6629], ["Mg", 0.2069, 0.9955, 0.8351], ["O", 0.0346, 0.9151, 0.9112], ["Mg", 0.1864, 0.5402, 0.8797], ["O", 0.3337, 0.6832, 0.6173], ["O", 0.4941, 0.4986, 0.6136], ["Mg", 0.3512, 0.9994, 0.6369], ["O", 0.725, 0.1914, 0.8617], ["O", 0.8397, 0.6592, 0.9674], ["O", 0.8413, 0.9712, 0.7452], ["Mg", 0.4497, 0.9497, 0.9192], ["O", 0.5985, 0.9527, 0.893], ["Si", 0.9806, 0.6547, 0.9538], ["O", 0.3482, 0.8839, 0.6703], ["O", 0.9883, 0.2453, 0.7667], ["Mg", 0.768, 0.936, 0.9062], ["Mg", 0.6121, 0.6596, 0.9403], ["O", 0.6691, 0.8246, 0.9641], ["O", 0.505, 0.3844, 0.9218], ["Si", 0.4633, 0.352, 0.6294], ["Si", 0.3531, 0.4554, 0.7793], ["O", 0.5124, 0.0206, 0.6167], ["O", 0.6876, 0.3908, 0.883], ["O", 0.4783, 0.5281, 0.8029], ["O", 0.9848, 0.4975, 0.763], ["O", 0.8476, 0.0361, 0.8015], ["Si", 0.2479, 0.1179, 0.7778], ["O", 0.1462, 0.122, 0.8541], ["O", 0.2785, 0.2662, 0.7199], ["O", 0.877, 0.8532, 0.6691], ["O", 0.3193, 0.4893, 0.6947], ["O", 0.9569, 0.4442, 0.8674], ["Si", 0.0549, 0.0542, 0.9294], ["Si", 0.6803, 0.0224, 0.8629], ["Si", 0.647, 0.6543, 0.7993], ["O", 0.7461, 0.3822, 0.7009], ["O", 0.005, 0.8732, 0.8272], ["O", 0.8315, 0.6854, 0.6186], ["Si", 0.7657, 0.2488, 0.6876], ["Mg", 0.8347, 0.4704, 0.6425], ["O", 0.1277, 0.7972, 0.9654], ["O", 0.417, 0.5146, 0.7478], ["O", 0.2962, 0.7604, 0.9129]]}, "structure_after_r2scan": {"lattice_angstrom": [[9.228, 5.328, 0.0], [-9.228, 5.328, 0.0], [0.0, 0.0, 47.09]], "sites_fractional": [["Si", 0.0004, 0.4956, 0.582], ["Si", 0.1689, 0.833, 0.5832], ["Si", 0.0044, 0.0004, 0.585], ["Si", 0.1653, 0.3354, 0.5809], ["Si", 0.331, 0.6677, 0.5838], ["Si", 0.3326, 0.1658, 0.5803], ["Si", 0.4957, 0.5018, 0.5793], ["Si", 0.6659, 0.8363, 0.5754], ["Si", 0.5055, 0.0053, 0.5828], ["Si", 0.6589, 0.3348, 0.5834], ["Si", 0.8366, 0.6727, 0.5836], ["Si", 0.8411, 0.1731, 0.5839], ["C", 0.164, 0.6652, 0.5689], ["C", 0.3349, 0.0007, 0.5686], ["C", 0.1666, 0.1671, 0.569], ["C", 0.3321, 0.5028, 0.5679], ["C", 0.4995, 0.8351, 0.5686], ["C", 0.4984, 0.3344, 0.5675], ["C", 0.6681, 0.6688, 0.569], ["C", 0.8359, 0.0026, 0.5703], ["C", 0.6721, 0.1738, 0.5703], ["C", 0.831, 0.5013, 0.5711], ["C", 0.0014, 0.8345, 0.5696], ["C", 0.9999, 0.3335, 0.5671], ["Si", 0.1658, 0.6658, 0.5291], ["Si", 0.3332, 0.9999, 0.5288], ["Si", 0.1665, 0.166, 0.5289], ["Si", 0.3321, 0.5003, 0.5284], ["Si", 0.4991, 0.8334, 0.5282], ["Si", 0.4994, 0.3325, 0.528], ["Si", 0.6672, 0.667, 0.5279], ["Si", 0.8344, 0.0012, 0.5286], ["Si", 0.6683, 0.169, 0.5294], ["Si", 0.8333, 0.5, 0.5295], ["Si", 0.0007, 0.8334, 0.5294], ["Si", 0.9997, 0.3336, 0.5282], ["C", 0.1667, 0.5, 0.5152], ["C", 0.3333, 0.8333, 0.5152], ["C", 0.1667, 1.0, 0.5152], ["C", 0.3333, 0.3333, 0.5152], ["C", 0.5, 0.6667, 0.5152], ["C", 0.5, 0.1667, 0.5152], ["C", 0.6667, 0.5, 0.5152], ["C", 0.8333, 0.8333, 0.5152], ["C", 0.6667, 1.0, 0.5152], ["C", 0.8333, 0.3333, 0.5152], ["C", 0.0, 0.6667, 0.5152], ["C", 0.0, 0.1667, 0.5152], ["Si", 0.1667, 0.5, 0.475], ["Si", 0.3333, 0.8333, 0.475], ["Si", 0.1667, 1.0, 0.475], ["Si", 0.3333, 0.3333, 0.475], ["Si", 0.5, 0.6667, 0.475], ["Si", 0.5, 0.1667, 0.475], ["Si", 0.6667, 0.5, 0.475], ["Si", 0.8333, 0.8333, 0.475], ["Si", 0.6667, 1.0, 0.475], ["Si", 0.8333, 0.3333, 0.475], ["Si", 0.0, 0.6667, 0.475], ["Si", 0.0, 0.1667, 0.475], ["C", 0.1667, 0.6667, 0.4616], ["C", 0.3333, 0.0, 0.4616], ["C", 0.1667, 0.1667, 0.4616], ["C", 0.3333, 0.5, 0.4616], ["C", 0.5, 0.8333, 0.4616], ["C", 0.5, 0.3333, 0.4616], ["C", 0.6667, 0.6667, 0.4616], ["C", 0.8333, 0.0, 0.4616], ["C", 0.6667, 0.1667, 0.4616], ["C", 0.8333, 0.5, 0.4616], ["C", 0.0, 0.8333, 0.4616], ["C", 0.0, 0.3333, 0.4616], ["Si", 0.1667, 0.6667, 0.4215], ["Si", 0.3333, 0.0, 0.4215], ["Si", 0.1667, 0.1667, 0.4215], ["Si", 0.3333, 0.5, 0.4215], ["Si", 0.5, 0.8333, 0.4215], ["Si", 0.5, 0.3333, 0.4215], ["Si", 0.6667, 0.6667, 0.4215], ["Si", 0.8333, 0.0, 0.4215], ["Si", 0.6667, 0.1667, 0.4215], ["Si", 0.8333, 0.5, 0.4215], ["Si", 0.0, 0.8333, 0.4215], ["Si", 0.0, 0.3333, 0.4215], ["C", 1.0, 0.5, 0.4083], ["C", 0.1667, 0.8333, 0.4083], ["C", 0.0, 0.0, 0.4083], ["C", 0.1667, 0.3333, 0.4083], ["C", 0.3333, 0.6667, 0.4083], ["C", 0.3333, 0.1667, 0.4083], ["C", 0.5, 0.5, 0.4083], ["C", 0.6667, 0.8333, 0.4083], ["C", 0.5, 1.0, 0.4083], ["C", 0.6667, 0.3333, 0.4083], ["C", 0.8333, 0.6667, 0.4083], ["C", 0.8333, 0.1667, 0.4083], ["Si", 1.0, 0.5, 0.3681], ["Si", 0.1667, 0.8333, 0.3681], ["Si", 0.0, 0.0, 0.3681], ["Si", 0.1667, 0.3333, 0.3681], ["Si", 0.3333, 0.6667, 0.3681], ["Si", 0.3333, 0.1667, 0.3681], ["Si", 0.5, 0.5, 0.3681], ["Si", 0.6667, 0.8333, 0.3681], ["Si", 0.5, 1.0, 0.3681], ["Si", 0.6667, 0.3333, 0.3681], ["Si", 0.8333, 0.6667, 0.3681], ["Si", 0.8333, 0.1667, 0.3681], ["C", 0.1667, 0.6667, 0.3547], ["C", 0.3333, 0.0, 0.3547], ["C", 0.1667, 0.1667, 0.3547], ["C", 0.3333, 0.5, 0.3547], ["C", 0.5, 0.8333, 0.3547], ["C", 0.5, 0.3333, 0.3547], ["C", 0.6667, 0.6667, 0.3547], ["C", 0.8333, 0.0, 0.3547], ["C", 0.6667, 0.1667, 0.3547], ["C", 0.8333, 0.5, 0.3547], ["C", 0.0, 0.8333, 0.3547], ["C", 0.0, 0.3333, 0.3547], ["H", 0.1667, 0.6667, 0.332], ["H", 0.3333, 0.0, 0.332], ["H", 0.1667, 0.1667, 0.332], ["H", 0.3333, 0.5, 0.332], ["H", 0.5, 0.8333, 0.332], ["H", 0.5, 0.3333, 0.332], ["H", 0.6667, 0.6667, 0.332], ["H", 0.8333, 0.0, 0.332], ["H", 0.6667, 0.1667, 0.332], ["H", 0.8333, 0.5, 0.332], ["H", 0.0, 0.8333, 0.332], ["H", 0.0, 0.3333, 0.332], ["Si", 0.9983, 0.4973, 0.0015], ["Si", 0.1605, 0.8262, 0.9997], ["Si", 0.006, 0.0009, 0.9982], ["Si", 0.1667, 0.3309, 0.9976], ["Si", 0.3298, 0.6647, 0.9996], ["Si", 0.3331, 0.1661, 0.0009], ["Si", 0.5012, 0.4995, 0.0031], ["Si", 0.6666, 0.8324, 0.9973], ["Si", 0.5004, 0.9963, 0.9969], ["Si", 0.6659, 0.331, 0.0026], ["Si", 0.8318, 0.6653, 0.0022], ["Si", 0.8335, 0.168, 0.9997], ["C", 0.1651, 0.6644, 0.014], ["C", 0.3313, 0.996, 0.011], ["C", 0.1677, 0.1667, 0.0129], ["C", 0.3325, 0.4985, 0.0125], ["C", 0.4993, 0.8315, 0.0119], ["C", 0.4996, 0.3314, 0.015], ["C", 0.6668, 0.6673, 0.0137], ["C", 0.8358, 0.9997, 0.0112], ["C", 0.664, 0.1632, 0.0133], ["C", 0.8317, 0.4975, 0.0145], ["C", 0.9993, 0.8335, 0.0136], ["C", 0.0022, 0.333, 0.013], ["Si", 0.1666, 0.6664, 0.0537], ["Si", 0.3328, 0.9986, 0.0526], ["Si", 0.1663, 0.1666, 0.0531], ["Si", 0.3325, 0.4995, 0.0532], ["Si", 0.5001, 0.8334, 0.0525], ["Si", 0.4997, 0.3326, 0.0545], ["Si", 0.6668, 0.6676, 0.0537], ["Si", 0.8339, 0.9996, 0.0523], ["Si", 0.6657, 0.1653, 0.0533], ["Si", 0.8329, 0.4992, 0.0542], ["Si", 0.0001, 0.8341, 0.0535], ["Si", 0.0009, 0.3333, 0.0532], ["C", 0.1667, 0.5, 0.0667], ["C", 0.3333, 0.8333, 0.0667], ["C", 0.1667, 1.0, 0.0667], ["C", 0.3333, 0.3333, 0.0667], ["C", 0.5, 0.6667, 0.0667], ["C", 0.5, 0.1667, 0.0667], ["C", 0.6667, 0.5, 0.0667], ["C", 0.8333, 0.8333, 0.0667], ["C", 0.6667, 1.0, 0.0667], ["C", 0.8333, 0.3333, 0.0667], ["C", 0.0, 0.6667, 0.0667], ["C", 0.0, 0.1667, 0.0667], ["Si", 0.1667, 0.5, 0.1069], ["Si", 0.3333, 0.8333, 0.1069], ["Si", 0.1667, 1.0, 0.1069], ["Si", 0.3333, 0.3333, 0.1069], ["Si", 0.5, 0.6667, 0.1069], ["Si", 0.5, 0.1667, 0.1069], ["Si", 0.6667, 0.5, 0.1069], ["Si", 0.8333, 0.8333, 0.1069], ["Si", 0.6667, 1.0, 0.1069], ["Si", 0.8333, 0.3333, 0.1069], ["Si", 0.0, 0.6667, 0.1069], ["Si", 0.0, 0.1667, 0.1069], ["C", 0.1667, 0.6667, 0.1203], ["C", 0.3333, 0.0, 0.1203], ["C", 0.1667, 0.1667, 0.1203], ["C", 0.3333, 0.5, 0.1203], ["C", 0.5, 0.8333, 0.1203], ["C", 0.5, 0.3333, 0.1203], ["C", 0.6667, 0.6667, 0.1203], ["C", 0.8333, 0.0, 0.1203], ["C", 0.6667, 0.1667, 0.1203], ["C", 0.8333, 0.5, 0.1203], ["C", 0.0, 0.8333, 0.1203], ["C", 0.0, 0.3333, 0.1203], ["Si", 0.1667, 0.6667, 0.1604], ["Si", 0.3333, 0.0, 0.1604], ["Si", 0.1667, 0.1667, 0.1604], ["Si", 0.3333, 0.5, 0.1604], ["Si", 0.5, 0.8333, 0.1604], ["Si", 0.5, 0.3333, 0.1604], ["Si", 0.6667, 0.6667, 0.1604], ["Si", 0.8333, 0.0, 0.1604], ["Si", 0.6667, 0.1667, 0.1604], ["Si", 0.8333, 0.5, 0.1604], ["Si", 0.0, 0.8333, 0.1604], ["Si", 0.0, 0.3333, 0.1604], ["C", 1.0, 0.5, 0.1737], ["C", 0.1667, 0.8333, 0.1737], ["C", 0.0, 0.0, 0.1737], ["C", 0.1667, 0.3333, 0.1737], ["C", 0.3333, 0.6667, 0.1737], ["C", 0.3333, 0.1667, 0.1737], ["C", 0.5, 0.5, 0.1737], ["C", 0.6667, 0.8333, 0.1737], ["C", 0.5, 1.0, 0.1737], ["C", 0.6667, 0.3333, 0.1737], ["C", 0.8333, 0.6667, 0.1737], ["C", 0.8333, 0.1667, 0.1737], ["Si", 1.0, 0.5, 0.2139], ["Si", 0.1667, 0.8333, 0.2139], ["Si", 0.0, 0.0, 0.2139], ["Si", 0.1667, 0.3333, 0.2139], ["Si", 0.3333, 0.6667, 0.2139], ["Si", 0.3333, 0.1667, 0.2139], ["Si", 0.5, 0.5, 0.2139], ["Si", 0.6667, 0.8333, 0.2139], ["Si", 0.5, 1.0, 0.2139], ["Si", 0.6667, 0.3333, 0.2139], ["Si", 0.8333, 0.6667, 0.2139], ["Si", 0.8333, 0.1667, 0.2139], ["C", 0.1667, 0.6667, 0.2273], ["C", 0.3333, 0.0, 0.2273], ["C", 0.1667, 0.1667, 0.2273], ["C", 0.3333, 0.5, 0.2273], ["C", 0.5, 0.8333, 0.2273], ["C", 0.5, 0.3333, 0.2273], ["C", 0.6667, 0.6667, 0.2273], ["C", 0.8333, 0.0, 0.2273], ["C", 0.6667, 0.1667, 0.2273], ["C", 0.8333, 0.5, 0.2273], ["C", 0.0, 0.8333, 0.2273], ["C", 0.0, 0.3333, 0.2273], ["H", 0.1667, 0.6667, 0.25], ["H", 0.3333, 0.0, 0.25], ["H", 0.1667, 0.1667, 0.25], ["H", 0.3333, 0.5, 0.25], ["H", 0.5, 0.8333, 0.25], ["H", 0.5, 0.3333, 0.25], ["H", 0.6667, 0.6667, 0.25], ["H", 0.8333, 0.0, 0.25], ["H", 0.6667, 0.1667, 0.25], ["H", 0.8333, 0.5, 0.25], ["H", 0.0, 0.8333, 0.25], ["H", 0.0, 0.3333, 0.25], ["Si", 0.8672, 0.6989, 0.6526], ["O", 0.1609, 0.4789, 0.6557], ["O", 0.9432, 0.6295, 0.9206], ["O", 0.4804, 0.9563, 0.7228], ["Si", 0.4505, 0.994, 0.6906], ["O", 0.906, 0.5598, 0.8246], ["O", 0.8107, 0.9773, 0.8652], ["O", 0.8311, 0.1884, 0.9662], ["O", 0.147, 0.4733, 0.9202], ["O", 0.205, 0.1626, 0.9135], ["Si", 0.5037, 0.3355, 0.9549], ["Mg", 0.0123, 0.0275, 0.6585], ["O", 0.9062, 0.6952, 0.871], ["O", 0.234, 0.3551, 0.879], ["Si", 0.2893, 0.6257, 0.9314], ["O", 0.3059, 0.2487, 0.7791], ["Mg", 0.9424, 0.9934, 0.8368], ["O", 0.8767, 0.1885, 0.6179], ["Si", 0.2395, 0.3876, 0.6663], ["O", 0.5126, 0.004, 0.9624], ["O", 0.8088, 0.1535, 0.7107], ["O", 0.969, 0.357, 0.8132], ["O", 0.8217, 0.2725, 0.9134], ["Mg", 0.6811, 0.0047, 0.7353], ["O", 0.2633, 0.0258, 0.7443], ["Mg", 0.2763, 0.378, 0.9239], ["O", 0.8308, 0.6322, 0.7197], ["O", 0.0095, 0.9977, 0.6186], ["O", 0.0851, 0.9959, 0.7], ["O", 0.6463, 0.3293, 0.966], ["Si", 0.3945, 0.4201, 0.7182], ["O", 0.7249, 0.542, 0.6659], ["Mg", 0.4098, 0.9652, 0.7616], ["O", 0.7206, 0.5826, 0.7779], ["Si", 0.5248, 0.2724, 0.8965], ["Si", 0.7156, 0.4997, 0.6999], ["O", 0.163, 0.3248, 0.9631], ["O", 0.99, 0.6563, 0.6572], ["O", 0.5159, 0.142, 0.9147], ["Si", 0.0036, 0.4895, 0.8349], ["O", 0.7093, 0.6455, 0.8313], ["O", 0.628, 0.3492, 0.6203], ["O", 0.0556, 0.0192, 0.7773], ["Mg", 0.6761, 0.1801, 0.9436], ["O", 0.1983, 0.43, 0.7839], ["O", 0.1506, 0.3376, 0.6148], ["Si", 0.2443, 0.0876, 0.7124], ["O", 0.4159, 0.5888, 0.9233], ["O", 0.5896, 0.9765, 0.7758], ["O", 0.8776, 0.3163, 0.6617], ["Si", 0.0157, 0.3282, 0.637], ["O", 0.9851, 0.5078, 0.9662], ["Mg", 0.1934, 0.683, 0.6449], ["O", 0.9387, 0.0905, 0.9224], ["O", 0.6028, 0.7494, 0.793], ["Si", 0.899, 0.7347, 0.9033], ["O", 0.0428, 0.0065, 0.9638], ["Si", 0.8735, 0.6818, 0.8373], ["Si", 0.7921, 0.3039, 0.8819], ["Mg", 0.8909, 0.8422, 0.7124], ["O", 0.9886, 0.4656, 0.6169], ["O", 0.7503, 0.7306, 0.911], ["O", 0.3544, 0.1813, 0.6163], ["O", 0.5888, 0.9255, 0.8324], ["Si", 0.0248, 0.3731, 0.7801], ["O", 0.3692, 0.0928, 0.6928], ["Si", 0.235, 0.2067, 0.8779], ["O", 0.5526, 0.4509, 0.7095], ["O", 0.2884, 0.9999, 0.7957], ["O", 0.3969, 0.2258, 0.8735], ["O", 0.5146, 0.4844, 0.9677], ["Mg", 0.9831, 0.2944, 0.9383], ["O", 0.371, 0.3482, 0.6567], ["Mg", 0.8531, 0.5491, 0.7573], ["O", 0.6032, 0.1119, 0.6755], ["Si", 0.9194, 0.0429, 0.7702], ["O", 0.168, 0.5993, 0.8424], ["O", 0.3074, 0.6573, 0.9655], ["O", 0.1825, 0.8378, 0.6173], ["Si", 0.6439, 0.9111, 0.801], ["O", 0.3585, 0.1955, 0.9659], ["O", 0.0813, 0.2344, 0.6627], ["Mg", 0.1909, 0.9563, 0.8326], ["O", 0.0259, 0.8984, 0.9115], ["Mg", 0.1734, 0.5049, 0.8779], ["O", 0.3309, 0.6773, 0.617], ["O", 0.4921, 0.4909, 0.6138], ["Mg", 0.3533, 0.9869, 0.6358], ["O", 0.7102, 0.1644, 0.8609], ["O", 0.8408, 0.6558, 0.9673], ["O", 0.8281, 0.9404, 0.7441], ["Mg", 0.4465, 0.9364, 0.9209], ["O", 0.5914, 0.9318, 0.8935], ["Si", 0.9803, 0.6491, 0.9537], ["O", 0.3466, 0.8681, 0.6692], ["O", 0.9607, 0.2092, 0.7666], ["Mg", 0.7663, 0.9248, 0.9069], ["Mg", 0.6027, 0.6519, 0.9397], ["O", 0.6649, 0.8184, 0.9634], ["O", 0.502, 0.3722, 0.9215], ["Si", 0.4651, 0.3458, 0.6294], ["Si", 0.3397, 0.4159, 0.7795], ["O", 0.5165, 0.0161, 0.6161], ["O", 0.6825, 0.3712, 0.8823], ["O", 0.46, 0.4854, 0.804], ["O", 0.9791, 0.4725, 0.7632], ["O", 0.8273, 0.9972, 0.8011], ["Si", 0.2272, 0.0783, 0.7749], ["O", 0.1408, 0.0871, 0.854], ["O", 0.2811, 0.2484, 0.7203], ["O", 0.8622, 0.8272, 0.6693], ["O", 0.3171, 0.4738, 0.6957], ["O", 0.9463, 0.4133, 0.8668], ["Si", 0.0525, 0.0396, 0.9297], ["Si", 0.6692, 0.9961, 0.8629], ["Si", 0.6286, 0.6133, 0.8002], ["O", 0.7417, 0.3629, 0.7024], ["O", 0.9871, 0.8406, 0.8251], ["O", 0.8242, 0.6731, 0.6185], ["Si", 0.7644, 0.2319, 0.688], ["Mg", 0.8318, 0.4516, 0.642], ["O", 0.127, 0.7922, 0.9651], ["O", 0.4073, 0.4905, 0.749], ["O", 0.2876, 0.7516, 0.9139]]}, "definitions": "The barrier for holes is the channel's valence edge less the insulator's, and that for electrons is the insulator's conduction edge less the channel's. By our own rule, the glass's valence edge passes over one filled level for every 20 anions, which in oxides usually puts it 0.2 to 0.7 eV under the highest, and with nitrogen can put it further. Its conduction edge passes over up to as many empty levels that are spread over fewer than ten atoms.", "run_times": ["r²SCAN and HSE06 on the channel's crystal (8 atoms): 8 s on 16 vCPUs (Intel Xeon).", "melt, quench and vibrations of the glass with PET-MAD, 6 runs (117 atoms): 1,470 to 2,475 s each on 4 vCPUs (AMD EPYC, Intel Xeon).", "r²SCAN relaxation of the glass in the DFT code, 6 runs (117 atoms): 83 to 596 s each on 16 vCPUs (AMD EPYC, Intel Xeon).", "levels of the glass in the DFT code, once with HSE06 and twice with dielectric-dependent PBE0, 6 runs (117 atoms): 192 to 571 s each on 16 vCPUs (AMD EPYC, Intel Xeon).", "melt and quench of the insulator on the channel with PET-MAD, 10 runs (292 atoms): 843 to 2,127 s each on 16 vCPUs (AMD EPYC, Intel Xeon).", "r²SCAN relaxation of the stack in the DFT code, 10 runs (388 atoms): 171 to 499 s each on 16 vCPUs (Intel Xeon)."]}